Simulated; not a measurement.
{"material": "Ge/Cd₀.₁₈₇₅Mg₀.₈₁₂₅S on Ge(110)", "family": "junctions between semiconductors of different families", "design": {"substrate": "Ge", "face": "110", "first": "Ge", "second": "Cd0.1875Mg0.8125S"}, "junction": "Ge/Cd₀.₁₈₇₅Mg₀.₈₁₂₅S on Ge(110)", "substrate": "Ge", "face": "110", "method": "VASP. Each layer is strained to the substrate's lattice and relaxed in r²SCAN+rVV10. Its band edges are HSE06's, plus the shift that spin–orbit coupling gives the valence edge in r²SCAN. A superlattice of the two, relaxed in r²SCAN, lines them up. An alloy's conduction edge is the centre of its lowest unfolded valley. Its valence edge comes from the centre of its cell's three top levels, split again by the standard three-band formula, with its parents' calculated splitting under this strain and the cell's own strength of spin–orbit coupling.", "check_against_measurements": {"summary": "Against 14 measured junctions between families, the barrier for holes missed by 0.38 eV on average and by up to 0.75. Ten have germanium or its tin alloy as one side, six of them from one laboratory, and all ten steps came out too large in size. Only two join a III–V to a II–VI, and both came out about 0.2 eV too small. The other two, with silicon and copper chloride, came out 0.6 eV too small, and silicon-rich layers were left out of these rules after that was seen. Ten were measured on (001), where the offset depends on the interface's make-up, and all were calculated on (110). Barriers for electrons missed by 0.34 on average, their changes were no better than predicting none, and the gaps weren't scored.", "properties": {"barrier for holes": {"bar": "missed, with values 0.38 eV off on average against a bar of 0.34, though its error in a change is 0.17 where predicting no change has 0.49", "least_change_taken_as_resolved": "0.65 eV"}}, "failed": {"barrier for electrons": "an error in a change of 0.34 eV, against a bar of 0.17 and 0.33 for predicting no change"}}, "limits": "The atoms are at rest and the interfaces abrupt. Each layer is taken as coherent and uniform, whether or not it could be grown so. This method's gaps are mostly too small, by up to about 0.3 eV in cubic III–V compounds, 0.5 in cubic II–VI ones and 0.9 in ZnO, so it can close a narrow gap that is really open. Real interfaces between families mix and dope each other, which is left out. Against the centre of the top levels in cells of 256 atoms, in r²SCAN without spin–orbit coupling, an alloy's valence edge was mostly within 0.04 eV, but up to 0.12 too low in alloys of very unlike anions, whose highest, partly localised level lay up to 0.18 above it. The small cell also mixes the valleys, so the conduction edge can lie 0.3 eV above the cell's lowest level, and is then uncertain by about 0.1.", "definition": "A barrier is the step in energy that a carrier meets in passing from the first layer into the second, as the mean of the superlattice's two interfaces. For electrons it is the second layer's conduction edge less the first's, and for holes the first layer's valence edge less the second's.", "barriers_eV": {"HSE06": {"electrons": 0.309, "holes": 2.789}, "HSE06 with spin–orbit coupling": {"electrons": 0.309, "holes": 2.874}}, "alignment_as_calculated": "of type I, with both carriers in the first layer, though its smaller barrier is near enough to zero for the method's error to change the type", "first_layer": {"material": "Ge", "cell": "four atoms", "unstrained_a_by_Vegards_law_A": 5.65, "mean_strain_in_plane_percent": 0.0, "strain_along_growth_axis_percent": -0.0, "mean_tensile_stress_in_plane_GPa": -0.1, "mean_bond_lengths_A": {"Ge–Ge": 2.447}, "band_gap_eV": {"HSE06": 0.812, "HSE06 with spin–orbit coupling": 0.716}, "HSE06_valleys_above_conduction_edge_eV": {"L": [-0.0, -0.0, 0.0, 0.0], "Γ": [0.09], "Δ": [0.24, 0.24, 0.24], "X": [0.44, 0.44, 0.44]}, "r2SCAN_splitting_of_top_two_valence_bands_eV": 0.0, "structure_before_relaxing": {"cell_A": [[3.995, 0.0, 0.0], [0.0, 5.65, 0.0], [0.0, 0.0, 3.995]], "symbols": ["Ge", "Ge", "Ge", "Ge"], "positions_A": [[0.0, 0.0, 0.999], [0.0, 1.412, 2.996], [1.998, 2.825, 2.996], [1.998, 4.238, 0.999]]}, "structure_after_relaxing": {"cell_A": [[3.995, 0.0, 0.0], [0.0, 5.65, 0.0], [0.0, 0.0, 3.995]], "symbols": ["Ge", "Ge", "Ge", "Ge"], "positions_A": [[0.0, 0.0, 0.999], [0.0, 1.412, 2.996], [1.998, 2.825, 2.996], [1.998, 4.238, 0.999]]}}, "second_layer": {"material": "Cd0.1875Mg0.8125S", "cell": "one special quasirandom structure of 32 atoms", "unstrained_a_by_Vegards_law_A": 5.687, "mean_strain_in_plane_percent": -0.65, "strain_along_growth_axis_percent": 0.6, "mean_tensile_stress_in_plane_GPa": -0.6, "mean_bond_lengths_A": {"Cd–S": 2.531, "Mg–S": 2.441}, "band_gap_eV": {"HSE06": 3.91, "HSE06 with spin–orbit coupling": 3.899}, "HSE06_valleys_above_conduction_edge_eV": {"Γ": [0.0], "X": [0.77, 0.77, 0.74], "Δ": [0.95, 0.95, 0.93], "L": [1.8, 1.8, 1.71, 1.71]}, "splitting_of_top_two_valence_bands_from_its_parents_under_this_strain_eV": 0.034, "small_cells_own_highest_level_above_the_valence_edge_eV": 0.084, "structure_before_relaxing": {"cell_A": [[7.99, 0.0, 0.0], [0.0, 11.3, 0.0], [0.0, 0.0, 8.074]], "symbols": ["Cd", "S", "Mg", "S", "Mg", "S", "Mg", "S", "Cd", "S", "Mg", "S", "Mg", "S", "Mg", "S", "Mg", "S", "Mg", "S", "Mg", "S", "Mg", "S", "Cd", "S", "Mg", "S", "Mg", "S", "Mg", "S"], "positions_A": [[0.0, 0.0, 1.009], [0.0, 1.412, 3.028], [1.998, 2.825, 3.028], [1.998, 4.238, 1.009], [0.0, 0.0, 5.046], [0.0, 1.412, 7.065], [1.998, 2.825, 7.065], [1.998, 4.238, 5.046], [0.0, 5.65, 1.009], [0.0, 7.062, 3.028], [1.998, 8.475, 3.028], [1.998, 9.888, 1.009], [0.0, 5.65, 5.046], [0.0, 7.062, 7.065], [1.998, 8.475, 7.065], [1.998, 9.888, 5.046], [3.995, 0.0, 1.009], [3.995, 1.412, 3.028], [5.993, 2.825, 3.028], [5.993, 4.238, 1.009], [3.995, 0.0, 5.046], [3.995, 1.412, 7.065], [5.993, 2.825, 7.065], [5.993, 4.238, 5.046], [3.995, 5.65, 1.009], [3.995, 7.062, 3.028], [5.993, 8.475, 3.028], [5.993, 9.888, 1.009], [3.995, 5.65, 5.046], [3.995, 7.062, 7.065], [5.993, 8.475, 7.065], [5.993, 9.888, 5.046]]}, "structure_after_relaxing": {"cell_A": [[7.99, 0.0, 0.0], [0.0, 11.3, 0.0], [0.0, 0.0, 8.091]], "symbols": ["Cd", "S", "Mg", "S", "Mg", "S", "Mg", "S", "Cd", "S", "Mg", "S", "Mg", "S", "Mg", "S", "Mg", "S", "Mg", "S", "Mg", "S", "Mg", "S", "Cd", "S", "Mg", "S", "Mg", "S", "Mg", "S"], "positions_A": [[-0.0, 0.003, 1.011], [0.0, 1.432, 3.103], [2.002, 2.811, 3.063], [1.996, 4.124, 1.011], [-0.0, -0.019, 5.056], [-0.0, 1.432, 7.01], [2.002, 2.811, 7.051], [1.994, 4.237, 5.057], [0.0, 5.673, 1.011], [0.0, 7.115, 3.095], [2.002, 8.502, 3.058], [2.062, 9.833, 1.011], [0.0, 5.663, 5.057], [0.0, 7.115, 7.019], [2.002, 8.502, 7.056], [2.005, 9.906, 5.057], [3.995, 0.021, 1.011], [3.995, 1.397, 3.04], [5.989, 2.811, 3.062], [5.994, 4.124, 1.011], [3.995, 0.018, 5.056], [3.995, 1.397, 7.073], [5.988, 2.811, 7.051], [5.997, 4.237, 5.057], [3.995, 5.675, 1.011], [3.995, 7.097, 3.105], [5.989, 8.502, 3.058], [5.928, 9.833, 1.011], [3.995, 5.632, 5.057], [3.995, 7.097, 7.008], [5.989, 8.502, 7.056], [5.985, 9.906, 5.057]]}}, "superlattice_before_relaxing": {"cell_A": [[7.99, 0.0, 0.0], [0.0, 11.3, 0.0], [0.0, 0.0, 32.162]], "symbols": ["Ge", "Ge", "Ge", "Ge", "Ge", "Ge", "Ge", "Ge", "Ge", "Ge", "Ge", "Ge", "Ge", "Ge", "Ge", "Ge", "Ge", "Ge", "Ge", "Ge", "Ge", "Ge", "Ge", "Ge", "Ge", "Ge", "Ge", "Ge", "Ge", "Ge", "Ge", "Ge", "Ge", "Ge", "Ge", "Ge", "Ge", "Ge", "Ge", "Ge", "Ge", "Ge", "Ge", "Ge", "Ge", "Ge", "Ge", "Ge", "Ge", "Ge", "Ge", "Ge", "Ge", "Ge", "Ge", "Ge", "Ge", "Ge", "Ge", "Ge", "Ge", "Ge", "Ge", "Ge", "Cd", "S", "Mg", "S", "Mg", "S", "Mg", "S", "Cd", "S", "Mg", "S", "Mg", "S", "Mg", "S", "Mg", "S", "Mg", "S", "Mg", "S", "Mg", "S", "Cd", "S", "Mg", "S", "Mg", "S", "Mg", "S", "Cd", "S", "Mg", "S", "Mg", "S", "Mg", "S", "Cd", "S", "Mg", "S", "Mg", "S", "Mg", "S", "Mg", "S", "Mg", "S", "Mg", "S", "Mg", "S", "Cd", "S", "Mg", "S", "Mg", "S", "Mg", "S"], "positions_A": [[7.99, 0.0, 0.999], [7.99, 1.412, 2.996], [1.998, 2.825, 2.996], [1.998, 4.238, 0.999], [7.99, 0.0, 4.994], [7.99, 1.412, 6.992], [1.998, 2.825, 6.992], [1.998, 4.238, 4.994], [7.99, 0.0, 8.989], [7.99, 1.412, 10.987], [1.998, 2.825, 10.987], [1.998, 4.238, 8.989], [7.99, 0.0, 12.984], [7.99, 1.412, 14.982], [1.998, 2.825, 14.982], [1.998, 4.238, 12.984], [7.99, 5.65, 0.999], [7.99, 7.062, 2.996], [1.998, 8.475, 2.996], [1.998, 9.888, 0.999], [7.99, 5.65, 4.994], [7.99, 7.062, 6.992], [1.998, 8.475, 6.992], [1.998, 9.888, 4.994], [7.99, 5.65, 8.989], [7.99, 7.062, 10.987], [1.998, 8.475, 10.987], [1.998, 9.888, 8.989], [7.99, 5.65, 12.984], [7.99, 7.062, 14.982], [1.998, 8.475, 14.982], [1.998, 9.888, 12.984], [3.995, 0.0, 0.999], [3.995, 1.412, 2.996], [5.993, 2.825, 2.996], [5.993, 4.238, 0.999], [3.995, 0.0, 4.994], [3.995, 1.412, 6.992], [5.993, 2.825, 6.992], [5.993, 4.238, 4.994], [3.995, 0.0, 8.989], [3.995, 1.412, 10.987], [5.993, 2.825, 10.987], [5.993, 4.238, 8.989], [3.995, 0.0, 12.984], [3.995, 1.412, 14.982], [5.993, 2.825, 14.982], [5.993, 4.238, 12.984], [3.995, 5.65, 0.999], [3.995, 7.062, 2.996], [5.993, 8.475, 2.996], [5.993, 9.888, 0.999], [3.995, 5.65, 4.994], [3.995, 7.062, 6.992], [5.993, 8.475, 6.992], [5.993, 9.888, 4.994], [3.995, 5.65, 8.989], [3.995, 7.062, 10.987], [5.993, 8.475, 10.987], [5.993, 9.888, 8.989], [3.995, 5.65, 12.984], [3.995, 7.062, 14.982], [5.993, 8.475, 14.982], [5.993, 9.888, 12.984], [7.99, 0.003, 16.992], [0.0, 1.432, 19.084], [2.002, 2.811, 19.043], [1.996, 4.124, 16.992], [7.99, 11.281, 21.037], [7.99, 1.432, 22.991], [2.002, 2.811, 23.031], [1.994, 4.237, 21.037], [0.0, 5.673, 16.992], [0.0, 7.115, 19.075], [2.002, 8.502, 19.038], [2.062, 9.833, 16.992], [0.0, 5.663, 21.037], [0.0, 7.115, 23.0], [2.002, 8.502, 23.037], [2.005, 9.906, 21.037], [3.995, 0.021, 16.992], [3.995, 1.397, 19.02], [5.989, 2.811, 19.043], [5.994, 4.124, 16.992], [3.995, 0.018, 21.037], [3.995, 1.397, 23.054], [5.988, 2.811, 23.031], [5.997, 4.237, 21.037], [3.995, 5.675, 16.992], [3.995, 7.097, 19.086], [5.989, 8.502, 19.038], [5.928, 9.833, 16.992], [3.995, 5.632, 21.037], [3.995, 7.097, 22.989], [5.989, 8.502, 23.037], [5.985, 9.906, 21.037], [7.99, 0.003, 25.083], [0.0, 1.432, 27.174], [2.002, 2.811, 27.134], [1.996, 4.124, 25.083], [7.99, 11.281, 29.128], [7.99, 1.432, 31.082], [2.002, 2.811, 31.122], [1.994, 4.237, 29.128], [0.0, 5.673, 25.083], [0.0, 7.115, 27.166], [2.002, 8.502, 27.129], [2.062, 9.833, 25.083], [0.0, 5.663, 29.128], [0.0, 7.115, 31.09], [2.002, 8.502, 31.127], [2.005, 9.906, 29.128], [3.995, 0.021, 25.082], [3.995, 1.397, 27.111], [5.989, 2.811, 27.134], [5.994, 4.124, 25.083], [3.995, 0.018, 29.128], [3.995, 1.397, 31.145], [5.988, 2.811, 31.122], [5.997, 4.237, 29.128], [3.995, 5.675, 25.083], [3.995, 7.097, 27.177], [5.989, 8.502, 27.129], [5.928, 9.833, 25.083], [3.995, 5.632, 29.128], [3.995, 7.097, 31.08], [5.989, 8.502, 31.127], [5.985, 9.906, 29.128]]}, "superlattice_after_relaxing": {"cell_A": [[7.99, 0.0, 0.0], [0.0, 11.3, 0.0], [0.0, 0.0, 32.162]], "symbols": ["Ge", "Ge", "Ge", "Ge", "Ge", "Ge", "Ge", "Ge", "Ge", "Ge", "Ge", "Ge", "Ge", "Ge", "Ge", "Ge", "Ge", "Ge", "Ge", "Ge", "Ge", "Ge", "Ge", "Ge", "Ge", "Ge", "Ge", "Ge", "Ge", "Ge", "Ge", "Ge", "Ge", "Ge", "Ge", "Ge", "Ge", "Ge", "Ge", "Ge", "Ge", "Ge", "Ge", "Ge", "Ge", "Ge", "Ge", "Ge", "Ge", "Ge", "Ge", "Ge", "Ge", "Ge", "Ge", "Ge", "Ge", "Ge", "Ge", "Ge", "Ge", "Ge", "Ge", "Ge", "Cd", "S", "Mg", "S", "Mg", "S", "Mg", "S", "Cd", "S", "Mg", "S", "Mg", "S", "Mg", "S", "Mg", "S", "Mg", "S", "Mg", "S", "Mg", "S", "Cd", "S", "Mg", "S", "Mg", "S", "Mg", "S", "Cd", "S", "Mg", "S", "Mg", "S", "Mg", "S", "Cd", "S", "Mg", "S", "Mg", "S", "Mg", "S", "Mg", "S", "Mg", "S", "Mg", "S", "Mg", "S", "Cd", "S", "Mg", "S", "Mg", "S", "Mg", "S"], "positions_A": [[7.99, 0.097, 1.098], [7.99, 1.698, 2.964], [1.998, 3.109, 2.994], [1.998, 4.352, 0.896], [7.99, 0.262, 4.956], [7.99, 1.681, 6.954], [1.998, 3.093, 7.0], [1.998, 4.5, 5.0], [7.99, 0.268, 8.949], [7.99, 1.678, 10.941], [1.996, 3.091, 11.006], [1.997, 4.506, 9.0], [7.99, 0.273, 12.93], [7.99, 1.584, 14.968], [2.028, 2.93, 14.908], [2.001, 4.512, 13.017], [7.99, 5.747, 1.094], [7.99, 7.349, 2.961], [1.998, 8.761, 2.993], [1.996, 10.001, 0.893], [7.99, 5.913, 4.955], [7.99, 7.332, 6.955], [1.998, 8.744, 6.999], [1.998, 10.151, 5.0], [7.99, 5.918, 8.951], [7.99, 7.32, 10.951], [1.997, 8.734, 11.003], [1.997, 10.156, 9.001], [7.99, 5.92, 12.949], [7.99, 7.235, 14.993], [2.005, 8.616, 14.898], [2.006, 10.178, 12.995], [3.995, 0.095, 1.09], [3.995, 1.697, 2.961], [5.993, 3.109, 2.994], [5.992, 4.352, 0.896], [3.995, 0.263, 4.957], [3.995, 1.68, 6.959], [5.993, 3.093, 7.0], [5.993, 4.5, 5.0], [3.995, 0.269, 8.961], [3.995, 1.681, 10.956], [5.994, 3.091, 11.006], [5.993, 4.506, 9.0], [3.995, 0.297, 12.964], [3.995, 1.494, 15.084], [5.962, 2.93, 14.909], [5.989, 4.512, 13.017], [3.995, 5.747, 1.098], [3.995, 7.349, 2.963], [5.992, 8.761, 2.993], [5.994, 10.001, 0.893], [3.995, 5.912, 4.955], [3.995, 7.331, 6.953], [5.992, 8.744, 6.999], [5.993, 10.151, 5.0], [3.995, 5.917, 8.947], [3.995, 7.326, 10.939], [5.994, 8.734, 11.003], [5.993, 10.156, 9.001], [3.995, 5.922, 12.927], [3.995, 7.218, 14.977], [5.986, 8.616, 14.898], [5.985, 10.178, 12.995], [7.99, -0.025, 16.943], [0.0, 1.213, 19.182], [2.003, 2.562, 19.054], [1.997, 3.972, 17.023], [7.99, 11.037, 21.091], [7.99, 1.187, 23.038], [2.01, 2.555, 23.025], [2.006, 3.985, 21.047], [0.0, 5.602, 16.954], [-0.0, 6.859, 19.186], [1.994, 8.222, 19.064], [2.026, 9.653, 17.028], [0.0, 5.377, 21.097], [0.0, 6.854, 23.039], [2.003, 8.238, 23.033], [1.999, 9.655, 21.046], [3.995, -0.177, 17.09], [3.995, 1.161, 19.123], [5.987, 2.562, 19.054], [5.993, 3.972, 17.023], [3.995, -0.254, 21.1], [3.995, 1.138, 23.096], [5.98, 2.555, 23.025], [5.984, 3.985, 21.047], [3.995, 5.606, 16.955], [3.995, 6.867, 19.181], [5.997, 8.222, 19.064], [5.964, 9.653, 17.028], [3.995, 5.389, 21.09], [3.995, 6.843, 23.037], [5.988, 8.238, 23.033], [5.991, 9.655, 21.046], [7.99, -0.247, 25.124], [0.0, 1.183, 27.224], [2.011, 2.544, 27.096], [1.998, 3.866, 25.071], [7.99, 11.028, 29.172], [7.99, 1.226, 31.147], [1.998, 2.659, 31.084], [2.001, 3.995, 29.047], [0.0, 5.415, 25.119], [0.0, 6.858, 27.207], [2.004, 8.234, 27.092], [2.06, 9.574, 25.071], [0.0, 5.375, 29.144], [-0.0, 6.862, 31.133], [1.996, 8.301, 31.085], [1.998, 9.655, 29.063], [3.995, -0.248, 25.105], [3.995, 1.127, 27.133], [5.979, 2.544, 27.096], [5.992, 3.866, 25.071], [3.995, -0.266, 29.139], [3.995, 1.223, 31.127], [5.992, 2.659, 31.084], [5.989, 3.995, 29.047], [3.995, 5.417, 25.123], [3.995, 6.844, 27.22], [5.987, 8.234, 27.092], [5.93, 9.574, 25.071], [3.995, 5.377, 29.162], [3.995, 6.868, 31.142], [5.994, 8.301, 31.085], [5.992, 9.655, 29.063]]}, "run_times": ["r²SCAN+rVV10 relaxation of a strained layer in VASP, 2 runs (4 to 32 atoms): 65 to 1,760 s each on 16 vCPUs (Intel Xeon).", "r²SCAN and HSE06 levels of a strained layer in VASP, 2 runs (4 to 32 atoms): 246 to 1,202 s each on 16 vCPUs (AMD EPYC, Intel Xeon).", "r²SCAN levels of a strained layer, without and with spin–orbit coupling, in VASP, 2 runs (4 to 32 atoms): 62 to 579 s each on 16 vCPUs (Intel Xeon).", "r²SCAN relaxation of the superlattice in VASP (128 atoms): 2,337 s on 60 vCPUs (Intel Xeon)."]}